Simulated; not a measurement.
{"formula": "TlBiTe2", "space_group": "R-3m", "property": "electric field gradients and quadrupole couplings", "method": {"name": "r²SCAN+rVV10", "program": "dft", "known_error": "In our tests on 74 crystals, 83 quadrupole couplings of various elements lay typically 10% from the measured ones, and within 25% four times in five, though small ones can be far off."}, "notes": ["The gradients are for atoms at rest. Vzz is the tensor's principal value of largest size. A coupling is the size of eQVzz/h, for the isotope's tabulated quadrupole moment Q (Stone, IAEA, INDC(NDS)-0833, 2021, and for Bi arXiv:2503.19488). The gradients are calculated with harder PAW data than usual, which can change the gradients at elements other than Bi by about a tenth.", "Spin–orbit coupling is left out, which can move the gradients at and beside Tl, Bi and Te. In our tests it moved some heavy elements' by next to nothing, and Bi's in Bi₂Se₃ by over half.", "The remaining notes are on the crystal's structure and ground state.", "Without spin–orbit coupling, the gap in r²SCAN+rVV10 of a compound of Pb, Bi or Po can be far wider than the real one, as it is in PbTe and Bi₂Te₃.", "With spin–orbit coupling a gap in r²SCAN+rVV10 is usually too narrow, so it needn't be nearer the real one than the gap without."], "values": {"sites": {"Tl": {"Vzz_1e21_V_per_m2": -3.87, "asymmetry": 0.0}, "Bi": {"Vzz_1e21_V_per_m2": -0.99, "asymmetry": 0.0, "Vzz_axis": "along c", "isotope": "209Bi", "quadrupole_coupling_size_MHz": 10.1, "highest_NQR_line_MHz": 1.69}, "Te": {"Vzz_1e21_V_per_m2": -1.49, "asymmetry": 0.0}}}, "structure": {"cell": {"a": 4.522, "c": 23.504}, "sites": [["Tl", "3a", 0, 0, 0], ["Bi", "3b", 0, 0, 0.5], ["Te", "6c", 0, 0, 0.242]], "relaxed_in": "r²SCAN+rVV10", "starting_structure": "a calculated one from the Materials Project"}, "ground_state": {"method": "r²SCAN+rVV10", "program": "dft", "energy_above_hull_meV_per_atom": 0, "magnetic_order": "none"}, "notes_on_the_results": {"notes": ["By Löwdin's projections, Bi's p orbital along the axis of Vzz holds 0.85 electrons, and the two across it 0.86 each on average. These counts move charge from anions to cations, so they compare only between sites with like neighbours, and to about 0.03 electron. In our tests an imbalance of under 0.2 electron followed the gradient poorly."]}, "run_times": {"this_property": ["r²SCAN+rVV10 single point with electric field gradients (4 atoms, 256 k-points, 800 eV cutoff): 10 s on 4 vCPUs (AMD EPYC).", "r²SCAN+rVV10 single point (4 atoms, 256 k-points): 8 s on 4 vCPUs (AMD EPYC).", "Together these used 72 vCPU-seconds."]}}